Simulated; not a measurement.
{"formula": "BaTiO3", "space_group": "P4mm", "property": "point defect", "of": {"defect": "Zr on Ti's site"}, "method": {"name": "HSE06 supercell at one k-point, with the atoms relaxed from where r²SCAN left them after a search in PBEsol, and corrected for its size, with r²SCAN's changes of energy in a larger supercell of 130 atoms", "program": "VASP 6.6.1, with our DFT code for the band gap and the permittivities, and pydefect 0.10.1 for the correction", "known_error": "Twelve levels of V to Ni in five semiconductors, none an oxide or halide, lay 0.2 eV too near the valence band on average and up to 0.75; those tests had no larger supercell, no relaxation in the hybrid and no 4d or 5d guest. This method failed a later check on impurities of many sorts, though it would have passed without the cases in Ge. It missed 11 of 52 measured levels, and we allowed at most a fifth. With each missed one put at a band edge, it was off by 17% of the gap on average, and a guess of mid-gap by 24%. That leaves out 54 more, which it hadn't settled or hadn't been run for. Of the 33 in hosts other than Ge it missed 2, and was off by 9%, against that guess's 24%."}, "notes": ["Charges from +2 to −2 were calculated, in a supercell of 60 atoms whose images lie 9.8 Å apart. There, at one mean-value k-point, away from Γ, VASP relaxed 21 defect structures with PBEsol, and then, with r²SCAN, the best at each charge that the defect held. A relaxation stops, often at its first step in the second functional, once it is predicted to gain under 4 meV more in the first or 8 meV in the second, and that gain is counted. One that runs out of steps may have up to 50 meV left. The size correction (after Kumagai and Oba) uses a static permittivity taken as 21 to over 200 by axis. In our DFT code's perturbation theory with r²SCAN a polar vibration is imaginary, at 129i cm⁻¹, so the crystal has no static permittivity of its own, and that vibration is taken as real and very soft.", "Where Zr has a partly filled d or f shell, its levels are less sure, since its starting structures and spins come from semilocal functionals, and a hybrid too can misplace such a shell.", "An electron that might trap itself beside it wasn't sought. Only the nearest neighbours are listed, so longer bonds may be left out.", "In such a compound of Ti, HSE06's gap may be too wide as well as too narrow, and the levels' depths err with it.", "The remaining notes are on the crystal's structure and ground state.", "The gap in r²SCAN is typically 20 to 30% too narrow, by our tests."], "caution": "Some of these results are doubtful; see the notes after them.", "values": {"host_band_gap_eV": 3.35, "stable_charges": null, "transition_levels": [{"charges": "+1/0", "above_valence_band_eV": null, "below_conduction_band_eV": null}]}, "structure": {"cell": {"a": 3.972, "c": 4.113}, "sites": [["Ba", "1a", 0, 0, 0], ["Ti", "1b", 0.5, 0.5, 0.4819], ["O", "1b", 0.5, 0.5, 0.0391], ["O", "2c", 0.5, 0, 0.5222]], "relaxed_in": "r²SCAN", "starting_structure": "a measured one from the Crystallography Open Database"}, "ground_state": {"method": "r²SCAN", "program": "our DFT code", "energy_above_hull_meV_per_atom": 0, "magnetic_order": "none"}, "notes_on_the_results": {"notes": ["By its imaginary polar vibration the perfect crystal would distort at 0 K, and these numbers are for the undistorted form.", "VASP then relaxed the perfect cell and three of the defect's structures in HSE06, on the same lattice. The perfect cell's atoms moved by up to 0.02 Å, which gained 0.09 eV, and the defect's structures were given the same moves beforehand. The valence-band top is the perfect cell's highest level, moved by r²SCAN's step from its k-point to the true top. The gap of 3.35 eV is HSE06's by our DFT code on r²SCAN's structure, plus the 0.04 eV by which relaxing widened it at the cell's k-point.", "The study in r²SCAN has these doubts. A hole traps itself beside it by 0.25 eV, and in the perfect crystal by perhaps 0.20 eV, so the defect hardly binds it, and the energy and levels at a charge of +1 aren't counted. The hybrid started only from its structures, so a level beside a charge of +1 isn't settled here either.", "With r²SCAN, VASP also relaxed the states that are stable or nearly so in a larger supercell, of 130 atoms whose images lie 12.6 Å apart, and corrected them likewise. That changed their energies by −0.08 eV at +1 and −0.01 eV at 0. HSE06 wasn't run in that cell, and its energies at those charges are given the same changes.", "As the Fermi level rises through the gap, the defect's charge seems to go from +1 to 0. (+1/0) isn't settled, and came out 0.22 eV above the valence-band top and 3.13 eV below the conduction-band bottom. No negative state was found to be stable in the gap.", "Counting from the valence-band top, the study from r²SCAN's energies, in HSE06's gap of 3.31 eV on r²SCAN's structure, has (+1/0) at 0.25 eV. That study's energy at a charge of +1 isn't plain r²SCAN's, whose self-interaction tends to spread a carrier. The trapped hole's energy is taken from its orbital, as calculated in the same structure without that carrier. Not all of that study's levels are settled.", "At a charge of 0, it has 6 O at 2.02 to 2.22 Å, where Ti had 6 O at 1.79 to 2.32 Å. At a charge of +1, with one unpaired electron and 62% of the atoms' spin on one O, it has 6 O at 2.02 to 2.21 Å, where Ti had 6 O at 1.79 to 2.32 Å.", "At a charge of +2 it can rearrange, but the best such structure that was found misses being stable by 0.57 eV where it comes nearest: it has 6 O at 1.96 to 2.24 Å, where Ti had 6 O at 1.79 to 2.32 Å, and lies 0.3 Å off the site, and one O atom has moved 1.3 Å off its site, and two O have formed a bond of 1.47 Å.", "The defect's own relaxation in HSE06 gained 0.04 eV at +2, 0.05 eV at +1 and 0.02 eV at 0.", "The following capture's numbers are only for information, and aren't settled, since its level isn't. At a charge of +1 the defect can capture an electron from the conduction-band bottom, which frees 3.13 eV. The atoms then move, by 1.9 amu^½ Å in mass-weighted distance, and give 0.92 eV to phonons, so the emission peaks at 2.21 eV. Of that relaxation, 0.29 eV is the correction for the cell's size, mostly for the ions' polarisation beyond it. The motion and its forces are only those within the cell. By the forces that set off that motion, the phonons' mean energy is 59 meV, and so the Huang–Rhys factor is 16. That makes the band 0.55 eV wide at half its height in the cold, and 0.61 eV at 300 K. The two states' parabolas cross 1.3 eV up, which is the classical barrier to capture without light. Any error in HSE06's gap passes into these energies.", "Another form of this crystal is 2 meV per atom lower, so this one may be unstable to a distortion that this supercell can't hold.", "This defect has settled charges or levels only in r²SCAN, so no other functional confirms them."]}, "run_times": {"this_property": ["Our DFT code, r²SCAN single point (5 atoms, 128 k-points): 5 s on 4 vCPUs (AMD EPYC).", "Our DFT code, HSE06 single point (5 atoms, 128 k-points): 11 s on 16 vCPUs (AMD EPYC).", "Our DFT code, r²SCAN single point with band energies (5 atoms, 250 k-points, bands at 4 k-points): 5 s on 4 vCPUs (AMD EPYC).", "Our DFT code, r²SCAN DFPT Γ-point phonons, permittivity and Born charges with their ground state (5 atoms, 250 k-points, further k-points of its own for the field's response): 31 s on 4 vCPUs (Intel Xeon).", "pydefect, finite-size charge corrections, 28 runs: 2 to 8 s each on 4 vCPUs, summing to 67 s.", "Its runs, timed or not, include those on the perfect crystal, and the semilocal search for the defect's structures."]}}